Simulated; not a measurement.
{"formula": "Co3P2", "space_group": "P-4m2", "property": "magnetic moments under pressure", "method": {"name": "r²SCAN, from cells of slightly less and more volume with the shape and atoms relaxed, at 0 K", "program": "dft", "known_error": "In our tests of r²SCAN on three strongly magnetic metals, the net moment's fall with pressure was within 12% of the measured one in two of them, but three times too small in YFe₂, and in 29 crystals whose d ln m/d ln V was 1 or more, another meta-GGA found no magnetic order in half, and typically differed by a factor of two in the rest."}, "notes": ["The remaining notes are on the crystal's structure and ground state.", "r²SCAN puts the magnetic metals Cr, Fe and Co too low in energy beside many of their compounds, so one that has been made can seem unstable, most of all where that element is among its competing phases."], "caution": "Some of these results are doubtful; see the notes after them.", "structure": {"cell": {"a": 3.125, "c": 5.756}, "sites": [["Co", "1a", 0, 0, 0], ["Co", "2g", 0, 0.5, 0.3666], ["P", "2g", 0, 0.5, 0.745]], "relaxed_in": "r²SCAN", "starting_structure": "a calculated one from the Alexandria database"}, "values": {"log_moment_slope_with_log_volume": 22.7, "hydrostatic_bulk_modulus_GPa": 215}, "ground_state": {"method": "r²SCAN", "program": "dft", "energy_above_hull_meV_per_atom": 76, "magnetic_order": "ferromagnetic", "kind_of_order_is_decided_in_this_method": false}, "notes_on_the_results": {"notes": ["With 2% less and more volume (steps of 0.02 in ln V), and the shape and atoms relaxed, in the same magnetic order, the pressure changes by +4.49 and −4.09 GPa, which is a bulk modulus of 215 GPa. Each 1% of volume changes a by 0.42% and c by 0.16%.", "The integral of the spin density's size, which is 0.05 μB per atom, changes by −50.74% when squeezed and by +40.25% when stretched, so d ln m/d ln V is 22.75. The net moment changes by −0.107 and +0.080 μB per formula unit.", "Its elastic constants didn't settle whether the structure is mechanically stable, and these results are for it with its symmetry kept.", "The remaining notes are on the crystal's structure and ground state.", "The magnetic order is undecided, since the lowest states are too close to rank with confidence. DFT often gives a metal weak moments that the real one lacks, so this one's may not be real."]}, "run_times": {"this_property": ["r²SCAN relaxation in a fixed cell, 5 runs (5 atoms, 1,452 k-points, spin-polarised): from 16 s (2 steps) to 28 s (4 steps) on 16 vCPUs (Intel Xeon), summing to 1.8 min."]}}